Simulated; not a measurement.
{"formula": "NaTlCeF6", "space_group": "P-31c", "property": "Bader charges", "method": {"name": "r²SCAN, with Bader's analysis of the density", "program": "our DFT code", "known_error": "In our tests on over 100 crystals, our DFT code's and VASP's mean charges of an element differed by 0.01 e in the median, and by about 0.3 e at most, in perchlorates, where our DFT code's match a calculation with all the electrons."}, "notes": ["A Bader charge is not an oxidation state: in a salt it's usually smaller, and in an alloy it also counts how the atoms share the space.", "Our own script averages the atoms' charges, and gives any maximum of the density on a bond between two like atoms of a non-metal or metalloid to those atoms.", "The values leave out spin–orbit coupling.", "The remaining notes are on the crystal's structure and ground state.", "Without spin–orbit coupling, the gap in r²SCAN of a halide of Tl or Pb is typically about 10% too narrow."], "structure": {"cell": {"a": 6.062, "c": 11.243}, "sites": [["Na", "2c", "1/3", "2/3", 0.25], ["Tl", "2b", 0, 0, 0], ["Ce", "2d", "2/3", "1/3", 0.25], ["F", "12i", 0.0169, 0.3804, 0.647]], "relaxed_in": "r²SCAN", "starting_structure": "a calculated one from the Alexandria database"}, "values": {"mean_charges_e": {"Na": 0.91, "Tl": 0.92, "Ce": 2.62, "F": -0.74}, "mean_basin_volumes_Å3": {"Na": 8.3, "Tl": 32.8, "Ce": 16.1, "F": 18.8}}, "ground_state": {"method": "r²SCAN", "program": "our DFT code", "energy_above_hull_meV_per_atom": 66, "magnetic_order": "none"}, "notes_on_the_results": {"notes": ["The basins leave out 5% of the cell, where the density is under 0.001 electrons per bohr³."]}, "run_times": {"this_property": ["Our DFT code, r²SCAN single point with Bader charges (18 atoms, 144 k-points): 94 s on 4 vCPUs (Intel Xeon)."]}}